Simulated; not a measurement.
{"formula": "TbAu2Si2", "space_group": "I4/mmm", "property": "orbital make-up of the electronic states", "method": {"name": "r²SCAN, with Löwdin's projections of the states", "program": "our DFT code", "known_error": "In our tests on 61 crystals, our DFT code and VASP agreed within 0.05 eV on a centre and 1 point on a share nine times in ten, but another choice of orbitals often changes a share by 10 to 60% of itself, and typically moves a centre by 0.1 eV, or by 0.3 for an early metal's d and 0.7 for a metal's p."}, "notes": ["Our DFT code projects the states on free atoms' orbitals, made orthogonal by Löwdin's method, and our own script averages over energy, so counts and shares are approximate.", "A shell's centre is the mean energy of the middle 80% of its filled states, over all its element's atoms, and its marks are the means around their 10% and 90% points. Its count includes its share of the bonds, so a formally empty shell has one too.", "Energies are from the Fermi level, and states are counted down to −12 eV, or −17 for Tb 5d and Si 3p. A shell may have gaps between its marks, so its centre is a mean and needn't be a level. Weight in a distant band can pull a mark far out, and the centre too.", "Densities of states are of both spins, and are converged to about 5%, except beside narrow peaks and in dips. Those at the Fermi level are averaged over about 0.1 eV, so beside a steep edge they take in its tail.", "The rest of the states lies in shells that aren't named, such as most elements' outer s, or in no orbital, as between the atoms. Most metals' empty p shells aren't projected on, so their neighbours' counts and shares take in part of that weight.", "The d shell of Tb is wide enough to take in part of the neighbours' states, so its weight in the filled states and at the Fermi level can be too high.", "These states are calculated without spin–orbit coupling, which would split Au 5d.", "The remaining notes are on the crystal's structure and ground state.", "Tb is calculated as trivalent, with its 4f electrons held in the core, so their moment and levels are left out. Its PAW file is pslibrary's, regenerated with an added f projector that was set by agreement with VASP.", "The ground state's values with spin–orbit coupling are our DFT code's without it, plus the changes that VASP finds in r²SCAN, since our DFT code can't add it with our PAW files that hold 4f electrons in the core."], "values": {"filled_shells": {"Tb 5d": {"electrons_per_atom": 2.3, "centre_eV": -3.08, "lower_mark_eV": -8.5, "upper_mark_eV": -0.5}, "Au 5d": {"electrons_per_atom": 9.6, "centre_eV": -5.91, "lower_mark_eV": -7.6, "upper_mark_eV": -3.7}, "Si 3p": {"electrons_per_atom": 3.1, "centre_eV": -4.39, "lower_mark_eV": -8.1, "upper_mark_eV": -1.2}}, "states_at_the_fermi_level_per_eV_per_atom": 0.23, "mean_states_per_eV_per_atom_in_ranges_from_the_fermi_level": {"−1.5 to 0 eV": 0.31, "−0.3 to 0 eV": 0.25, "0 to 0.3 eV": 0.2, "0 to 1.5 eV": 0.28}, "shares_at_the_fermi_level_percent": {"Si 3p": 37, "Tb 5d": 33, "Au 5d": 13, "the rest": 18}, "states_at_the_fermi_level_per_eV_per_atom_of_its_element": {"Tb 5d": 0.38, "Au 5d": 0.075, "Si 3p": 0.21}}, "structure": {"cell": {"a": 4.248, "c": 10.176}, "sites": [["Tb", "2a", 0, 0, 0], ["Au", "4d", 0, 0.5, 0.25], ["Si", "4e", 0, 0, 0.3874]], "relaxed_in": "r²SCAN", "starting_structure": "a calculated one from the Materials Project"}, "ground_state": {"method": "r²SCAN", "program": "our DFT code", "energy_above_hull_meV_per_atom": 1, "magnetic_order_without_4f_moments": "none"}, "notes_on_the_results": {"notes": ["Within 1.5 eV of the Fermi level the density of states, per eV and atom and averaged over about 0.1 eV, is highest (0.46) at −1.40 eV. Within 1.5 eV of the Fermi level it is lowest (0.17) at +0.40 eV."]}, "run_times": {"this_property": ["Our DFT code, r²SCAN single point with density of states (5 atoms, 9×9×9 k-mesh, 17×17×17 k-mesh for the density of states): 40 s on 4 vCPUs (AMD EPYC)."]}}